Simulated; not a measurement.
{"material": "amorphous Ge₃₈As₃₁Te₃₁", "nominal_atomic_percent": {"As": 31.0, "Ge": 38.0, "Te": 31.0}, "how_its_cells_were_made": "A learned potential (a NEP) cooled 6 melts of about 100 atoms (starting temperature 1200 K) at 0.7 K/ps, under 0.3 GPa, and another, PET-MAD, annealed them. VASP, in r²SCAN+rVV10 without spin, then relaxed each glass's atoms and volume at 0 K. The melts were cooled under a load, which was chosen to bring six trial glasses near their measured densities. So fast a quench leaves more disorder than a real glass has, and the composition may really crystallise or unmix.", "cells": 6, "density": {"method": "The volume that VASP's r²SCAN+rVV10 gave after the learned potential's quench.", "known_error": "It was about 4% under the measured density in 32 chalcogenide glasses and films.", "g_per_cm3": 5.26}, "thermal_conductivity": {"method": "Calculated by the harmonic theory of Allen and Feldman, in r²SCAN+rVV10 without spin, by our plane-wave PAW DFT code. That relaxed each cell's atoms again at its volume, to 0.003 eV/Å, and found its force constants by perturbation theory, at 300 eV and Γ. They were interpolated to 4×4×4 wavevectors. The long-ranged forces of the Born charges are left out in every cell, where the filled and empty levels at that k-point, which may be a defect's, lie within 0.5 eV, and the levels there are smeared by 0.05 eV. A mode's diffusivity sums its couplings to the others by the heat flux, and we gave that sum's delta function a Gaussian's standard deviation of 0.39 to 0.41 meV, which is four spacings of the lower half of the modes. The modes have Bose–Einstein statistics, and the structure is frozen at every temperature. Anharmonicity, the long free paths of sound waves, any electrons' heat and a film's interfaces are left out.", "known_error": "It usually reads low, and it failed its check on changes. For about 35 chalcogenide glasses and films at room temperature, it gave a median of about 0.75 of the measured value, and 0.6 to 1.15 for eight in ten. Most bulk selenides read about 0.7, as did Ge₂Sb₂Te₅, the best-measured film, while one laboratory's films and two Te-rich glasses mostly read high. It followed the changes among bulk Ge–Ga–Se glasses, but among like tellurides it did worse than assuming none. Other temperatures are unchecked, and many such glasses soften or crystallise below 600 K.", "numerical_tests": "In tests on about ten chalcogenide cells, another k-point moved the value at 300 K by up to 4%, and the recommended 500 eV by about 1% at most. Leaving out the Born charges' forces lowered it by 2 to 6%. VASP's force constants, with our own sum, gave 7% more in one cell. Twice the atoms moved GeSe₂'s by −1 ± 3%.", "cautions": ["Some of these results are doubtful; see the notes after them."], "at_300_k_w_per_m_k": 0.171, "its_standard_error_over_the_cells": 0.003, "by_cell_at_300_k_w_per_m_k": {"1": 0.183, "2": 0.161, "3": 0.173, "4": 0.168, "5": 0.174, "6": 0.169}, "thermal_diffusivity_at_300_k_mm2_per_s": 0.123, "by_temperature_w_per_m_k": {"100 K": 0.155, "150 K": 0.165, "200 K": 0.168, "250 K": 0.17, "300 K": 0.171, "400 K": 0.172, "500 K": 0.173, "600 K": 0.173}, "notes_on_the_results": {"cautions": ["In cell 4, some interpolated modes away from Γ are imaginary, and are left out.", "In cell 4, halving or doubling the Gaussian changes the value at 100 K by 10%."]}}, "minimum_thermal_conductivity": {"method": "Cahill and Pohl's formula, for comparison, with the speeds of sound from Voigt's averages of VASP's r²SCAN+rVV10 elastic constants. For those a learned potential proposed how the ions follow a strain.", "known_error": "It reads high. For about 35 chalcogenides, the value at 300 K was a median 1.3 times the measured one, and 1.1 to 2.1 for eight in ten. Such cells' Young's moduli average about 14% under the measured ones, so the speeds are probably a little low.", "longitudinal_and_transverse_speeds_km_per_s": [2.79, 1.54], "at_300_k_w_per_m_k": 0.34, "at_high_temperature_w_per_m_k": 0.35}, "thermodynamics": {"method": "Our harmonic sums over the same r²SCAN+rVV10 modes of our DFT code, at constant volume.", "known_error": "They weren't checked against measurements. They leave out anharmonicity, expansion, the glass transition and the configurational entropy.", "heat_capacity_j_per_g_k": {"100 K": 0.199, "150 K": 0.234, "200 K": 0.251, "250 K": 0.259, "300 K": 0.264, "400 K": 0.269, "500 K": 0.272, "600 K": 0.273}, "vibrational_entropy_at_300_k_j_per_k_and_mole_of_atoms": 41.5, "zero_point_energy_mev_per_atom": 25.0}, "vibrations": {"method": "Our sums over the same harmonic r²SCAN+rVV10 modes and Allen–Feldman diffusivities of our DFT code, with the cells pooled. A participation ratio is 1 where all atoms share a mode's energy equally.", "known_error": "They weren't checked against measurements. In four cells of various glasses, VASP's wavenumbers agreed within about 5 cm⁻¹ (root mean square). So small a cell describes the lowest band poorly, and overstates a localised mode's participation ratio.", "columns": ["per cent of the modes", "their mean diffusivity in mm²/s", "per cent of the conductivity at 300 K", "their mean participation ratio at Γ"], "by_wavenumber_per_cm": {"0 to 20": [1.3, 0.741, 8.2, 0.21], "20 to 40": [7.5, 0.336, 21.4, 0.37], "40 to 60": [11.7, 0.241, 23.8, 0.42], "60 to 80": [12.7, 0.179, 19.1, 0.46], "80 to 100": [10.2, 0.125, 10.7, 0.46], "100 to 120": [6.0, 0.086, 4.3, 0.34], "120 to 140": [4.9, 0.057, 2.3, 0.23], "140 to 160": [6.0, 0.045, 2.2, 0.21], "160 to 180": [6.0, 0.035, 1.7, 0.17], "180 to 200": [6.5, 0.029, 1.5, 0.16], "200 to 220": [8.4, 0.031, 2.0, 0.19], "220 to 240": [8.5, 0.025, 1.6, 0.18], "240 to 260": [6.8, 0.019, 1.0, 0.14], "260 to 280": [3.1, 0.007, 0.2, 0.06], "280 to 300": [0.4, 0.002, 0.0, 0.03]}}, "run_times": ["r²SCAN+rVV10 relaxation, perturbation theory and Allen–Feldman sums in our DFT code, 6 runs (97 to 103 atoms): 782 to 1,134 s each on 16 vCPUs (AMD EPYC)."]}